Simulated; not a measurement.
{"formula": "La6Ir3Pd", "space_group": "P2_1/m", "property": "relaxed structure and formation energy", "method": {"name": "r²SCAN", "program": "our DFT code", "known_error": "On alloys and other crystals with few anions or none in our tests, it missed measured formation enthalpies by 0.05 eV per atom and volumes by 1.5% on average. Its competing phases and elements may have used any of our builds. Put on one zero, their energies agreed within 0.13 meV per atom in nine of ten, but about one magnetic run in fifty ended in another state."}, "notes": ["The values with spin–orbit coupling rest on a further run, with no atom moved. All the others leave it out. In our tests on six compounds, our DFT code and VASP differed by 0.01 eV per atom on average in the coupling's effect on the formation energy.", "The hull is built from a list of measured and predicted phases of these elements, in the same method. Most of those were relaxed by a learned potential and then loosely by DFT, which in a few left the potential's cell as it was.", "In our tests the cohesive energies of 22 transition metals missed by 0.4 eV per atom on average, and a compound carries its elements' errors in proportion.", "The states at the Fermi level are averaged over about 0.1 eV.", "A label such as La1 counts that element's sites, in the structure's order.", "The formation energy is relative to double hcp La, fcc Ir and fcc Pd (ferromagnetic in r²SCAN, unlike the real metal; the moments lower that metal by about 10 meV per Pd atom).", "Our list of phases has no other structure of this formula, so none was compared."], "structure": {"cell": {"a": 12.132, "b": 4.241, "c": 12.199, "beta": 110.15}, "sites": [["La", "2e", 0.0495, 0.25, 0.3885], ["La", "2e", 0.2338, 0.25, 0.7732], ["La", "2e", 0.4057, 0.25, 0.5695], ["La", "2e", 0.4446, 0.25, 0.1035], ["La", "2e", 0.7395, 0.25, 0.7296], ["La", "2e", 0.903, 0.25, 0.054], ["Ir", "2e", 0.4213, 0.25, 0.3396], ["Ir", "2e", 0.6698, 0.25, 0.0564], ["Ir", "2e", 0.9958, 0.25, 0.7909], ["Pd", "2e", 0.8082, 0.25, 0.4395]], "relaxed_in": "r²SCAN", "before_relaxation": {"source": "a calculated one from the Alexandria database", "space_group": "P2_1/m", "cell": {"a": 12.173, "b": 4.245, "c": 12.225, "beta": 110.09}, "sites": [["La", "2e", 0.0461, 0.25, 0.3876], ["La", "2e", 0.2351, 0.25, 0.7729], ["La", "2e", 0.4049, 0.25, 0.569], ["La", "2e", 0.4441, 0.25, 0.1048], ["La", "2e", 0.7413, 0.25, 0.7241], ["La", "2e", 0.9002, 0.25, 0.0511], ["Ir", "2e", 0.4217, 0.25, 0.3402], ["Ir", "2e", 0.6685, 0.25, 0.0577], ["Ir", "2e", 0.998, 0.25, 0.7912], ["Pd", "2e", 0.8059, 0.25, 0.4423]]}}, "values": {"formation_energy_eV_per_atom": -0.748, "energy_above_hull_meV_per_atom": 3, "cohesive_energy_eV_per_atom": 5.65, "band_gap_eV": 0.0, "states_at_fermi_level_per_eV_per_atom": 0.63, "unenhanced_sommerfeld_coefficient_mJ_per_K2_per_mol_of_atoms": 1.48, "density_g_per_cm3": 8.55, "volume_Å3_per_atom": 29.46, "magnetic_order": "none", "formation_energy_with_spin_orbit_eV_per_atom": -0.722, "band_gap_with_spin_orbit_eV": 0.0, "states_at_fermi_level_with_spin_orbit_per_eV_per_atom": 0.64, "dimensions_of_bonding": 3, "is_polar": false, "nearest_neighbours_Å": {"La–Ir": 2.81, "La–Pd": 3.06}, "neighbours": {"La1": "2 Ir at 2.96 Å, 3 Pd (2 at 3.06 and 1 at 3.20 Å) and 7 La at 3.85 to 3.96 Å", "La2": "3 Ir (2 at 2.92 and 1 at 2.97 Å), 2 Pd at 3.25 Å and 6 La at 3.75 to 3.96 Å", "La3": "3 Ir (1 at 2.88 and 2 at 2.92 Å), 2 Pd at 3.32 Å and 4 La (1 at 3.75, 1 at 3.84 and 2 at 3.91 Å)", "La4": "4 Ir (2 at 2.89, 1 at 2.98 and 1 at 2.99 Å) and 3 La (2 at 3.88 and 1 at 3.96 Å)", "La5": "3 Ir (2 at 2.81 and 1 at 2.94 Å), 8 La at 3.77 to 4.09 Å and 1 Pd at 3.91 Å", "La6": "3 Ir (2 at 2.82 and 1 at 2.84 Å) and 6 La at 3.73 to 3.85 Å [1 more Ir at 3.75 Å]", "Ir1 and Ir2": "6 La at 2.81 to 2.99 Å [octahedron, angles 81 to 104°]", "Ir3": "6 La at 2.82 to 2.97 Å [octahedron, angles 81 to 110°]", "Pd": "8 La (7 at 3.06 to 3.32 and 1 at 3.91 Å)"}, "lowest_mixture_of_other_formulas": [{"formula": "La5Ir3", "space_group": "P4/ncc", "share_of_atoms": 0.8, "formation_energy_eV_per_atom": -0.729, "structure_is_from": "the Materials Project"}, {"formula": "LaPd", "space_group": "Cmcm", "share_of_atoms": 0.2, "formation_energy_eV_per_atom": -0.844, "structure_is_from": "the Materials Project"}], "energy_above_that_mixture_meV_per_atom": 3}, "notes_on_the_results": {"notes": ["DFT reaches this structure both by itself and after a learned potential has taken the relaxation's first steps. No distortion of lower symmetry was looked for, except any that an order of spins or orbitals brings, so the crystal may be unstable against one.", "No lower state came from starting with parallel or opposed spins."]}, "run_times": {"relaxation_and_ground_state": ["The learned potential PET-MAD, first guess at the structure, which DFT may not use (20 atoms): 12 s on 4 vCPUs (Intel Xeon).", "Our DFT code, r²SCAN single point, 2 runs (20 atoms, 18 k-points, spin-polarised): 33 to 61 s each on 4 vCPUs (AMD EPYC).", "Our DFT code, r²SCAN single point, 14 runs (20 atoms): from 13 s (56 k-points, light settings) to 47 s (56 k-points, spin-polarised, light settings) on 16 vCPUs, summing to 7.0 min.", "Our DFT code, r²SCAN relaxation, 2 runs (20 atoms): 32 s (32 k-points, 4 steps) and 54 s (72 k-points, 7 steps) on 16 vCPUs.", "Our DFT code, r²SCAN single point with band energies (20 atoms, 84 k-points, bands at 148 k-points): 49 s on 16 vCPUs (AMD EPYC).", "Our DFT code, r²SCAN single point with density of states (20 atoms, 48 k-points, 384-point k-mesh for the density of states): 36 s on 16 vCPUs (AMD EPYC).", "Our DFT code, r²SCAN+SOC single point with density of states (20 atoms, 48 k-points, 384-point k-mesh for the density of states): 3.3 min on 16 vCPUs (AMD EPYC).", "Together these used 3.6 vCPU-hours."]}}